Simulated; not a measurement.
{"property": "adsorption energy beyond DFT", "adsorbate": "SiH2Cl2", "adsorbate_name": "dichlorosilane", "adsorbate_formula": "H2Cl2Si", "surface": "bare TiN(100)", "series": ["Adsorption of the chlorosilanes on bare TiN(100), changing the number of Cl", "Adsorption of the disubstituted silanes, SiH2X2, on bare TiN(100), changing the group X", "Adsorption of SiH2Cl2 on the bare (100) faces of cubic nitrides and carbides, changing the compound", "Adsorption of SiH2Cl2 on the metals, nitrides and oxides that meet in selective deposition, changing the surface"], "definition": "The energy of the slab with one adsorbate, less those of the relaxed clean slab and the free adsorbate, so that a negative one means binding. It has no zero-point, thermal or spin–orbit term.", "slab": "The slab was cut from the bulk crystal, with 4 atomic layers. The lowest 2 are held at the bulk's places. Its cell has 52 Ti and 52 N, and one adsorbate on one side, which is 0.86 per nm².", "structures": "A value beyond DFT is from single points on r²SCAN+rVV10's lattice and structures, and not at its own minimum. The structure with the adsorbate is the lowest found in which it stays whole, from poses that learned potentials proposed. Its Si is bonded to 1 N of the surface; 2 of its Cl are each bonded to 1 Ti of the surface.", "methods": {"RPA": "Exact exchange and the RPA's correlation on PBEsol's orbitals, with PAW, cutoffs of 570 eV for the orbitals and 200 eV for the response, and the DFT code's own corrections for that cutoff and for the mesh. It takes the whole slab, without spin, in a cell 22 Å high, with a shifted 2×2 mesh, and the free adsorbate in a box. The slab has Fermi–Dirac smearing of 0.1 eV.", "the functionals": "Plane-wave PAW DFT, with a dipole correction and Gaussian smearing of 0.2 eV, extrapolated to none. r²SCAN+rVV10 relaxed the slabs at a cutoff of 570 eV with a shifted 2×2 mesh, and their energies are single points with a Γ-centred 3×3 mesh. rev-vdW-DF2 and vdW-DF2 each relaxed the lowest structure and its references again, with no search of its own (so a looser form may be lower in it) and with the slab scaled to its own lattice, at 510 eV (570 for vdW-DF2). The free adsorbate is in a box, at Γ with 0.01 eV of smearing. The DFT code's cutoffs are the middle of a smooth edge, and its single points have its search for lower electronic states. The slab's runs have no spin."}, "known_errors": {"beyond DFT": "This sort of face and adsorbate is unchecked against measurements. In tests of convergence alone, a finer mesh or a higher response cutoff moved the RPA by 0.01 eV (1%) on average.", "the functionals": "Against 5 measured energies of small molecules on RuO₂, IrO₂ and TiN, r²SCAN+rVV10 failed our check. It missed them by 0.47 eV on average (41% of their mean), mostly binding too strongly. The other methods' errors in the energies were 31% in rev-vdW-DF2, 17% in vdW-DF2 and 36% in RPBE. None of those adsorbates had Cl or Si. Against the RPA on its own structures, on Cu, Ru, Mo and TiN, r²SCAN+rVV10 bound molecules more strongly by 0.42 eV on average (44%, in 38 cases), and atoms and radicals by 0.45 eV (12%, in 17). rev-vdW-DF2 did so by 21% and 13%. In 70 random cases, two searches that were at least as thorough as this one differed by over 0.05 eV in five (by up to 1.2 eV, or about 50%), and in a sixth only one of them found a minimum with the molecule whole. So a lower structure is missed in a few per cent or more. In 25 cases, 1.3 to 2 times the area moved the energy by 0.02 eV on average (1%), and 0.19 at most. On ten metallic faces two more held layers moved CO's and O's energies by 0.06 eV on average (2%), and by 0.13 at most. "}, "notes": ["In r²SCAN+rVV10 the search also met a lower product of a reaction, so the whole adsorbate is at best metastable."], "adsorption_energy_eV": {"RPA": -1.39, "r²SCAN+rVV10": -1.8, "rev-vdW-DF2": -1.51, "vdW-DF2": -1.18}, "agreement": "All the methods agree on the sign.", "structure": {"about": "In Å, from the slab's nearest atom, with z along the outward normal.", "cell_ang": [[10.77, 0.0, 0.0], [0.0, 10.77, 0.0], [0.0, 0.0, 27.0]], "adsorbate": ["Si 0.00 0.00 1.73", "H -1.49 -0.29 1.97", "H 1.49 0.29 1.97", "Cl 0.41 -2.05 2.47", "Cl -0.41 2.05 2.47"], "nearest_atoms_of_the_slab": ["N 0.00 0.00 0.00", "Ti -2.17 -0.42 -0.17", "Ti 2.17 0.42 -0.17", "Ti 0.43 -2.21 -0.16", "Ti -0.43 2.21 -0.17", "N 2.50 -1.67 -0.10", "N -2.50 1.67 -0.10", "N -1.67 -2.50 -0.10", "N 1.67 2.50 -0.10", "N 0.84 -4.17 -0.08", "N -0.84 4.17 -0.08", "N 4.15 0.84 -0.05", "N -4.15 -0.83 -0.05"]}, "run_times": ["the RPA on PBEsol's orbitals, in the DFT code (109 atoms): 212 s on one H200.", "the RPA on PBEsol's orbitals, in the DFT code (104 atoms): 227 s on one H100.", "the RPA on PBEsol's orbitals, for the free adsorbate, in the DFT code (5 atoms): 23 s on one H200."]}